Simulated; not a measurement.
{"material": "amorphous SiO₂/largely crystalline HfO₂ with an oxide layer of 50% Ag and 50% Mg", "family": "dipole layers between amorphous silica and largely crystalline hafnia", "design": {"dopant": "Mg", "codopant": "Ag", "share": 50}, "added_cations_1e14_per_cm2": {"Ag": 3.63, "Mg": 3.63}, "method": "Learned potentials made this structure. NEP89 quenched the two films, and PET-MAD relaxed them, and then, with every mass set to 25 u, melted the middle of the stack at 5000 K, held it at 3200 K for 4.5 ps, cooled it to 1400 K in 9 ps and then to 100 K, and relaxed it. r²SCAN at 500 eV (PAW, Γ point, dipole correction) then relaxed it for up to 12 steps, towards 0.12 eV/Å. Atoms tagged 0 stayed where the potentials put them, and those tagged 2 moved as one body. The undoped stacks' and crystalline oxides' values were calculated beforehand in the DFT code, with the same PAW files. A threshold shift is the vacuum step of a blank, which is the same stack with a layer of HfO₂, less this stack's.", "check_against_measurements": "This method missed its check: for six elements, differences between mean shifts were 0.32 V off, where 0.25 was allowed and predicting no change gives 0.44. That supports a large change's direction, and not its size. The other quantities are unchecked. No measured shift was compared for Ag.", "limits": "There is no silicon channel, gate metal or fixed charge, and the layer was put at the interface by hand. The potentials have no explicit long-range electrostatics. PET-MAD's energies favour large dipoles more than r²SCAN's do, so it probably exaggerates differences between layers. The slab's free faces can set its gap. The melt's height is fixed by an assumed volume for each oxide, which the added thickness mostly repeats.", "note": "This is one small glass. Its step scatters from glass to glass by 0.6 to 1.2 V, depending on the layer, so only the mean of many is a prediction. A state's shares are as the DFT code divides it among the atoms, and another division would give other shares.", "zero_of_the_shifts": "The blank only adds HfO₂ to HfO₂, which should shift nothing, yet its vacuum step lies 0.26 ± 0.05 V from that of the stack with no layer, for an unknown cause. So the zero of these shifts is unsure by about that much, and those from the blank were mostly more negative than the measured ones.", "threshold_shift_of_all_cells_V": {"mean": -0.776, "standard_error": 0.081, "cells": 123, "mean_from_the_stack_with_no_layer": -0.506}, "r2SCAN": {"vacuum_step_hafnia_less_silica_eV": -1.696, "slab_gap_eV": 2.304, "highest_filled_state_shares": {"Si": 0.03, "O": 0.48, "Hf": 0.0, "Ag": 0.49, "Mg": 0.0}, "lowest_empty_state_shares": {"Si": 0.05, "O": 0.5, "Hf": 0.09, "Ag": 0.32, "Mg": 0.04}, "threshold_shift_V": -0.396, "largest_force_left_eV_per_angstrom": 0.071, "dopants": {"Ag": {"effective_coordination_number": 2.91, "oxygen_bond_angstrom": 2.247, "share_of_its_oxygens_on_Si": 0.8, "share_of_its_oxygens_on_Hf": 0.3}, "Mg": {"effective_coordination_number": 3.88, "oxygen_bond_angstrom": 2.004, "share_of_its_oxygens_on_Si": 0.43, "share_of_its_oxygens_on_Hf": 0.71}}, "Si_O_Si_bridges": 41, "oxygens_on_one_Si": 14, "O_O_bonds": 0}, "structure_from_the_learned_potentials": {"cell_angstrom": [10.5, 10.5, 28.0], "elements": "Si O Si Si Si O O O O Si O O Si O O O O O Si O O Si O O Si Si O Si O Si O O O O Si O O Si O Si O O O Si Si O Si Si Si O Si O O O Si O O O O O O O O Si O O O O O Si O O O Hf Hf Hf Hf Hf Hf O Hf O Hf O O O O O Hf Hf O O O O Hf O O O Hf O O O O O Hf O O O O Hf Hf Hf Hf O O O O O O O O Hf O Hf O O O Hf O O O O Hf O O O O Hf O Hf O O Hf O Ag O O Ag Mg Mg Mg Ag O O Ag O O Mg", "tags": "11110110001110111110001100100110001001000111100100111100011001000011011112122121111121212221122221111212121121221211221111211221112211222222122211111111111111", "positions_angstrom": [[8.97, 8.672, 11.974], [8.811, 10.292, 12.053], [6.29, 7.493, 11.761], [2.216, 7.132, 9.502], [8.864, 7.868, 6.36], [10.342, 1.859, 11.648], [1.377, 5.906, 10.02], [5.533, 2.681, 6.698], [7.373, 4.471, 6.058], [2.384, 2.802, 8.913], [3.113, 9.857, 12.842], [9.29, 3.853, 10.318], [5.026, 4.902, 11.948], [10.433, 10.126, 8.589], [4.299, 9.943, 10.375], [8.662, 1.145, 9.76], [8.381, 9.965, 15.311], [3.289, 1.737, 9.741], [7.976, 7.469, 9.431], [9.747, 3.645, 5.409], [7.304, 3.575, 8.502], [9.928, 2.061, 5.789], [6.276, 5.939, 12.269], [10.244, 8.255, 12.828], [4.35, 5.27, 8.818], [6.373, 3.944, 7.208], [2.488, 8.187, 10.783], [0.784, 9.171, 7.576], [3.167, 4.187, 8.698], [0.118, 5.205, 15.499], [0.675, 4.165, 12.286], [6.188, 0.344, 5.679], [8.029, 0.079, 7.524], [1.421, 7.861, 8.262], [0.181, 3.394, 11.004], [2.064, 2.247, 7.45], [4.922, 0.519, 8.032], [6.194, 2.0, 11.941], [10.311, 8.581, 6.439], [8.949, 4.845, 6.19], [3.718, 6.763, 8.897], [1.358, 5.988, 14.741], [9.074, 8.211, 10.396], [8.549, 4.495, 9.051], [4.605, 0.803, 9.602], [1.906, 10.106, 6.893], [2.13, 1.106, 6.317], [8.892, 1.205, 11.333], [5.07, 1.144, 6.531], [5.334, 5.141, 7.549], [3.658, 9.021, 11.528], [7.559, 8.103, 12.589], [5.792, 1.525, 10.445], [8.005, 5.88, 9.631], [7.746, 10.481, 5.919], [3.649, 1.097, 5.733], [9.071, 6.394, 5.685], [4.954, 4.962, 10.316], [5.502, 3.389, 12.345], [9.815, 1.931, 7.418], [0.899, 1.515, 5.318], [6.028, 0.904, 13.099], [9.45, 4.824, 7.747], [9.256, 0.728, 8.357], [8.181, 7.773, 7.845], [7.981, 8.925, 5.479], [3.79, 5.235, 12.925], [7.818, 2.253, 11.93], [8.751, 1.072, 5.201], [8.836, 8.756, 16.35], [6.554, 7.821, 10.171], [1.074, 2.982, 9.755], [3.673, 8.354, 17.734], [6.991, 9.058, 22.369], [5.42, 7.241, 17.108], [8.741, 6.474, 21.27], [5.239, 1.222, 21.268], [3.546, 4.703, 18.491], [5.239, 6.471, 21.272], [8.742, 6.086, 19.198], [6.996, 4.919, 18.674], [8.783, 3.8, 18.058], [8.879, 2.273, 16.829], [0.262, 5.95, 16.987], [1.738, 10.353, 22.739], [5.124, 0.052, 15.508], [10.494, 5.065, 20.791], [1.726, 6.259, 19.078], [10.49, 9.06, 22.37], [1.739, 6.472, 21.275], [10.486, 10.314, 20.786], [1.762, 0.965, 19.179], [0.294, 3.586, 15.861], [3.488, 10.309, 20.784], [10.49, 3.808, 22.372], [6.991, 2.335, 20.98], [1.737, 2.658, 22.796], [3.645, 3.195, 17.005], [6.902, 0.672, 14.898], [2.427, 8.47, 15.326], [6.177, 8.827, 18.09], [8.741, 7.909, 22.797], [7.696, 7.661, 16.273], [5.239, 10.35, 22.741], [7.042, 10.39, 18.665], [10.491, 7.591, 20.98], [7.0, 1.323, 17.111], [6.55, 5.441, 16.864], [8.738, 10.351, 22.745], [3.302, 10.065, 18.676], [8.741, 1.223, 21.27], [3.49, 9.058, 22.368], [0.008, 10.464, 18.689], [1.74, 7.912, 22.799], [5.107, 0.734, 19.029], [8.038, 2.346, 15.04], [6.992, 10.308, 20.784], [3.489, 7.584, 20.983], [5.255, 6.21, 19.041], [0.062, 1.212, 17.064], [2.302, 1.59, 14.793], [3.271, 10.307, 14.963], [10.489, 2.342, 20.977], [1.874, 2.326, 16.716], [3.384, 5.994, 16.916], [6.991, 7.585, 20.981], [8.737, 5.1, 22.742], [1.831, 7.475, 17.212], [8.785, 1.098, 19.155], [1.372, 8.989, 18.482], [5.24, 2.658, 22.794], [3.486, 5.057, 20.788], [10.491, 4.998, 18.726], [5.4, 3.658, 18.803], [6.987, 5.059, 20.786], [3.489, 2.335, 20.981], [5.238, 5.1, 22.744], [3.488, 3.807, 22.372], [8.741, 2.659, 22.798], [1.737, 1.224, 21.266], [8.85, 9.45, 17.866], [5.24, 7.91, 22.795], [6.99, 3.806, 22.37], [1.74, 5.101, 22.751], [2.524, 3.38, 13.473], [5.287, 6.99, 15.145], [1.581, 3.713, 18.375], [1.564, 0.711, 12.229], [3.538, 6.228, 14.673], [0.728, 7.914, 14.412], [7.271, 6.199, 15.128], [0.548, 6.363, 11.964], [10.394, 8.364, 16.096], [9.162, 5.493, 14.863], [8.933, 3.818, 13.38], [2.93, 0.495, 16.945], [4.846, 8.097, 12.134], [5.166, 2.139, 17.614]]}, "structure_after_r2SCAN": {"cell_angstrom": [10.5, 10.5, 28.0], "elements": "Si O Si Si Si O O O O Si O O Si O O O O O Si O O Si O O Si Si O Si O Si O O O O Si O O Si O Si O O O Si Si O Si Si Si O Si O O O Si O O O O O O O O Si O O O O O Si O O O Hf Hf Hf Hf Hf Hf O Hf O Hf O O O O O Hf Hf O O O O Hf O O O Hf O O O O O Hf O O O O Hf Hf Hf Hf O O O O O O O O Hf O Hf O O O Hf O O O O Hf O O O O Hf O Hf O O Hf O Ag O O Ag Mg Mg Mg Ag O O Ag O O Mg", "tags": "11110110001110111110001100100110001001000111100100111100011001000011011112122121111121212221122221111212121121221211221111211221112211222222122211111111111111", "positions_angstrom": [[8.84, 8.762, 11.921], [8.625, 10.368, 12.065], [6.217, 7.461, 11.72], [2.198, 7.097, 9.477], [8.864, 7.868, 6.36], [10.267, 1.879, 11.657], [1.373, 5.861, 9.971], [5.533, 2.681, 6.698], [7.373, 4.471, 6.058], [2.384, 2.802, 8.913], [3.051, 9.86, 12.714], [9.281, 3.819, 10.284], [4.963, 4.894, 11.917], [10.433, 10.126, 8.589], [4.33, 9.925, 10.335], [8.641, 1.146, 9.746], [8.284, 9.919, 15.125], [3.255, 1.707, 9.735], [7.924, 7.472, 9.41], [9.747, 3.645, 5.409], [7.304, 3.575, 8.502], [9.928, 2.061, 5.789], [6.217, 5.923, 12.31], [10.152, 8.349, 12.698], [4.35, 5.27, 8.818], [6.373, 3.944, 7.208], [2.446, 8.185, 10.724], [0.784, 9.171, 7.576], [3.167, 4.187, 8.698], [-0.07, 5.156, 15.263], [0.592, 4.208, 12.278], [6.188, 0.344, 5.679], [8.029, 0.079, 7.524], [1.421, 7.861, 8.262], [0.167, 3.402, 11.002], [2.064, 2.247, 7.45], [4.922, 0.519, 8.032], [6.108, 2.021, 11.857], [10.311, 8.581, 6.439], [8.949, 4.845, 6.19], [3.718, 6.763, 8.897], [1.196, 5.958, 14.581], [8.939, 8.342, 10.342], [8.548, 4.5, 9.043], [4.581, 0.802, 9.577], [1.906, 10.106, 6.893], [2.13, 1.106, 6.317], [8.815, 1.26, 11.317], [5.07, 1.144, 6.531], [5.334, 5.141, 7.549], [3.624, 9.004, 11.444], [7.462, 8.118, 12.541], [5.758, 1.598, 10.344], [8.06, 5.894, 9.66], [7.746, 10.481, 5.919], [3.649, 1.097, 5.733], [9.071, 6.394, 5.685], [4.996, 4.964, 10.291], [5.405, 3.381, 12.334], [9.815, 1.931, 7.418], [0.899, 1.515, 5.318], [5.893, 0.85, 12.917], [9.45, 4.824, 7.747], [9.256, 0.728, 8.357], [8.181, 7.773, 7.845], [7.981, 8.925, 5.479], [3.676, 5.231, 12.802], [7.72, 2.32, 11.854], [8.751, 1.072, 5.201], [8.678, 8.677, 16.142], [6.469, 7.733, 10.124], [1.084, 2.959, 9.786], [3.486, 8.277, 17.506], [6.786, 8.956, 22.109], [5.241, 7.188, 16.895], [8.536, 6.372, 21.01], [5.033, 1.12, 21.008], [3.354, 4.612, 18.229], [5.033, 6.37, 21.011], [8.536, 5.992, 18.947], [6.802, 4.823, 18.404], [8.577, 3.713, 17.8], [8.711, 2.188, 16.576], [0.042, 5.871, 16.764], [1.532, 10.251, 22.479], [4.982, 0.004, 15.335], [10.288, 4.963, 20.531], [1.515, 6.167, 18.835], [10.285, 8.959, 22.11], [1.533, 6.37, 21.015], [10.281, 10.213, 20.526], [1.56, 0.884, 18.934], [0.089, 3.531, 15.612], [3.282, 10.208, 20.524], [10.285, 3.706, 22.112], [6.785, 2.233, 20.72], [1.532, 2.557, 22.535], [3.447, 3.122, 16.741], [6.774, 0.584, 14.702], [2.282, 8.401, 15.12], [5.998, 8.741, 17.901], [8.536, 7.808, 22.537], [7.513, 7.617, 16.02], [5.033, 10.249, 22.48], [6.853, 10.319, 18.421], [10.285, 7.489, 20.72], [6.83, 1.243, 16.864], [6.358, 5.389, 16.606], [8.532, 10.249, 22.484], [3.11, 9.983, 18.438], [8.535, 1.121, 21.01], [3.285, 8.956, 22.108], [-0.174, 10.372, 18.433], [1.534, 7.81, 22.538], [4.912, 0.659, 18.772], [7.863, 2.277, 14.806], [6.786, 10.206, 20.524], [3.283, 7.482, 20.722], [5.052, 6.114, 18.797], [-0.109, 1.123, 16.806], [2.153, 1.512, 14.567], [3.14, 10.23, 14.796], [10.284, 2.241, 20.717], [1.672, 2.257, 16.457], [3.191, 5.911, 16.682], [6.785, 7.483, 20.721], [8.531, 4.999, 22.482], [1.633, 7.385, 17.0], [8.605, 1.019, 18.901], [1.197, 8.906, 18.266], [5.034, 2.557, 22.534], [3.28, 4.956, 20.528], [10.277, 4.895, 18.468], [5.212, 3.56, 18.525], [6.782, 4.957, 20.526], [3.283, 2.234, 20.721], [5.032, 4.998, 22.484], [3.283, 3.705, 22.112], [8.536, 2.557, 22.537], [1.531, 1.122, 21.006], [8.656, 9.355, 17.66], [5.034, 7.808, 22.535], [6.784, 3.705, 22.11], [1.534, 5.0, 22.491], [2.468, 3.336, 13.309], [5.074, 7.018, 14.943], [1.383, 3.629, 18.119], [1.473, 0.685, 12.128], [3.332, 6.24, 14.497], [0.588, 7.866, 14.239], [7.05, 6.19, 14.844], [0.326, 6.417, 11.788], [10.243, 8.289, 15.927], [8.99, 5.504, 14.616], [8.615, 3.986, 13.111], [2.737, 0.436, 16.733], [4.772, 8.055, 12.078], [4.966, 2.042, 17.328]]}, "run_times": ["melt and quench of 2 cells with the learned potential PET-MAD, 64 runs (158 atoms): 2,712 to 5,168 s each on 4 vCPUs (AMD EPYC, Intel Xeon).", "r²SCAN relaxation, 124 runs (158 atoms): 103 to 993 s each on 16 vCPUs (AMD EPYC, Intel Xeon).", "HSE06 single point, 3 runs (158 atoms): 887 to 1,082 s each on 16 vCPUs (Intel Xeon)."]}